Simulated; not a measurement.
{"formula": "Cs2Pt3S4", "space_group": "Fmmm", "property": "electric field gradients and quadrupole couplings", "method": {"name": "r²SCAN+rVV10", "program": "dft", "known_error": "In our tests on 74 crystals, 83 quadrupole couplings of various elements lay typically 10% from the measured ones, and within 25% four times in five, though small ones can be far off."}, "notes": ["The gradients are for atoms at rest. Vzz is the tensor's principal value of largest size. A coupling is the size of eQVzz/h, for the isotope's tabulated quadrupole moment Q (Stone, IAEA, INDC(NDS)-0833, 2021). A site's number counts its element's sites in the structure's order.", "Spin–orbit coupling is left out, which can move the gradients at and beside Pt. In our tests it moved some heavy elements' by next to nothing, and Bi's in Bi₂Se₃ by over half.", "The remaining notes are on the crystal's structure and ground state.", "The gap in r²SCAN+rVV10 is typically 20 to 30% too narrow, by our tests."], "caution": "Some of these results are doubtful; see the notes after them.", "structure": {"cell": {"a": 6.414, "b": 10.937, "c": 13.447}, "sites": [["Cs", "8i", 0, 0, 0.3444], ["Pt", "4a", 0, 0, 0], ["Pt", "8e", 0.25, 0.25, 0], ["S", "16m", 0, 0.168, 0.1098]], "relaxed_in": "r²SCAN+rVV10", "starting_structure": "a measured one from the Crystallography Open Database"}, "values": {"sites": {"Cs": {"Vzz_1e21_V_per_m2": -5.65, "asymmetry": 0.16, "isotope": "133Cs", "quadrupole_coupling_size_MHz": 0.469, "highest_NQR_line_MHz": 0.1}, "Pt1": {"Vzz_1e21_V_per_m2": null}, "Pt2": {"Vzz_1e21_V_per_m2": null}, "S": {"Vzz_1e21_V_per_m2": -4.0, "asymmetry": 0.11, "Vzz_axis": "along c", "isotope": "33S", "quadrupole_coupling_size_MHz": 6.72, "highest_NQR_line_MHz": 3.37}}}, "ground_state": {"method": "r²SCAN+rVV10", "program": "dft", "energy_above_hull_meV_per_atom": 0, "magnetic_order": "none"}, "notes_on_the_results": {"notes": ["In 10²¹ V/m², Vzz comes out as −10.2 (asymmetry 0.78) at Pt1 and −9.42 (asymmetry 0.67) at Pt2. That isn't given as a value, since it's what is left of large parts that cancel, on which our codes have disagreed.", "Among the atoms of S, Vzz lies along 2 different directions.", "By Löwdin's projections, S's p orbital along the axis of Vzz holds 1.55 electrons, and the two across it 1.47 each on average. These counts move charge from anions to cations, so they compare only between sites with like neighbours, and to about 0.03 electron. In our tests an imbalance of under 0.2 electron followed the gradient poorly.", "The remaining notes are on the crystal's structure and ground state.", "Learned potentials relaxed some other structures of this formula and put them higher, and DFT didn't calculate them, so one may still be lower."]}, "run_times": {"this_property": ["r²SCAN+rVV10 single point with electric field gradients (9 atoms, 192 k-points): 13 s on 4 vCPUs (AMD EPYC).", "r²SCAN+rVV10 single point (9 atoms, 192 k-points): 18 s on 4 vCPUs (AMD EPYC).", "Together these used 2.1 vCPU-minutes."]}}